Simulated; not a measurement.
{"formula": "FeTi3S6", "space_group": "R-3", "property": "magnetic ground state among collinear orders", "method": {"name": "r²SCAN", "program": "dft", "known_error": "On metals of V to Ni other than oxides and halides in our tests, it told rightly whether a magnet has a net moment or is an antiferromagnet in 82 of 96, made strong magnets' net moments 14% too large on average, and gave moments to 13 of 22 that have no magnetic order. Its competing phases and elements may have used any of our builds. Put on one zero, their energies agreed within 0.13 meV per atom in nine of ten, but about one magnetic run in fifty ended in another state."}, "notes": ["The moments are spins alone, and a site's is that within a sphere whose radius is about 0.4 of its atom's shortest bond.", "A label such as Ti1 counts that element's sites, in the structure's order.", "Moments that are too large can reverse the polarisation's sign, as they do in iron.", "In our tests r²SCAN made most magnetic metals' net moments too large, a few by over half. A weak moment can be several times too large, and even a large one may not be real.", "Without a U, r²SCAN can turn an insulating sulfide or selenide with moments into a metal, as r²SCAN did GaV₄S₈ in our tests, though most such metals had no gap in HSE06 either."], "caution": "Some of these results are doubtful; see the notes after them.", "values": {"magnetic_order": "ferrimagnetic", "kind_of_order_is_decided_in_this_method": true, "net_moment_μB_per_formula_unit": 2.24, "magnetisation_T": 0.15, "site_moments_μB": {"Fe": 3.3, "Ti1": -0.42, "Ti2": -0.37, "S": 0.06}, "spin_polarisation_at_fermi_level_percent": -47, "list_of_orders": [{"order": "parallel spins on Fe with Ti1 and Ti2 opposed", "energy_meV_per_magnetic_atom": 0}, {"order": "spins opposed in 1/3 of the Fe–Fe pairs at 5.97 Å and 1/6 at 6.67 Å (0.2 μB on only 5/6 of the Ti)", "energy_meV_per_magnetic_atom": 21}, {"order": "spins opposed in 2/3 of the Fe–Fe pairs at 5.97 Å and 1/3 at 6.67 Å (0.2 μB on only 2/3 of the Ti)", "energy_meV_per_magnetic_atom": 29}, {"order": "spins opposed in 2/3 of the Fe–Fe pairs at 5.97 Å and 2/3 at 6.67 Å (0.1 μB on Ti)", "energy_meV_per_magnetic_atom": 46}]}, "measured": ["Measured on FeTi3S6 (phase not stated): saturation moment per atom 0.21 μB (saturation moment, per intercalated metal atom)."], "structure": {"cell": {"a": 5.967, "c": 17.126}, "sites": [["Fe", "3a", 0, 0, 0], ["Ti", "3b", 0, 0, 0.5], ["Ti", "6c", 0, 0, 0.1671], ["S", "18f", 0.0018, 0.3342, 0.0834]], "relaxed_in": "r²SCAN", "starting_structure": "a calculated one from the Alexandria database"}, "ground_state": {"method": "r²SCAN", "program": "dft", "energy_above_hull_meV_per_atom": 0}, "notes_on_the_results": {"notes": ["By their coarse meshes of k-points, the list's energies can be several meV off.", "The polarisation is averaged over about 0.1 eV, and is negative since it favours the minority spin.", "Learned potentials relaxed some other structures of this formula and put them higher, and DFT didn't calculate them, so one may still be lower.", "This is the lowest state found from nine collinear starts. The list's distances and energies, per Fe, are from rougher runs with fewer k-points, on the structure relaxed from parallel spins. With the two compared states relaxed and with the full k-points, the best other state of short period whose large spins aren't parallel (spins opposed in 2/3 of the pairs at 5.97 Å and 1/3 at 6.67 Å) lies 18.6 meV per Fe higher. An order that turns over less often, as with two layers up and two down, or unevenly, as with one spin in four, lies closer to parallel spins, at +12.2 meV per Fe with the full k-points, but isn't counted as the best other state. The list leaves out further states, from +97 up.", "It isn't a half-metal: the majority spin has a gap of 0.55 eV, but the Fermi level lies 0.25 eV above it."]}}